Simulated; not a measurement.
{"formula": "C2H5NaO6P2Zn", "space_group": "P2_1/c", "property": "point defect", "of": {"defect": "N on O's site", "site": ["O", "4e", 0.3802, 0.5425, 0.0753]}, "method": {"name": "r²SCAN+rVV10 supercell at one k-point, searched from several starting structures in PBEsol, relaxed in VASP, given its energies by single points in our DFT code, corrected for its size, and set against HSE06's band edges", "program": "VASP 6.6.1 for the supercells' structures, with our DFT code for their energies, our DFT code for the band edges and the permittivity, and pydefect 0.10.1 for the correction", "known_error": "Twenty-four acceptors' levels were 0.26 eV from measured ones on average, and mostly too deep; formation energies were 0.5 eV off for Schottky and Frenkel pairs, nearly all in halides, and a like calculation of neutral oxygen vacancies was 0.8 eV off. All those tests but the oxygen vacancies' had VASP's energies for the supercells, and not our DFT code's. The cells weren't relaxed again in our DFT code, which would usually change the energies only slightly. A capture's relaxation and emission peak are more sensitive to that."}, "notes": ["The remaining notes are on the crystal's structure and ground state.", "The gap in r²SCAN+rVV10 is typically 20 to 30% too narrow, by our tests."], "caution": "Some of these results are doubtful; see the notes after them.", "values": {"host_band_gap_eV": 6.58, "stable_charges": [1, 0, -1], "transition_levels": [{"charges": "+1/0", "above_valence_band_eV": null, "below_conduction_band_eV": null}, {"charges": "0/-1", "above_valence_band_eV": 3.18, "below_conduction_band_eV": 3.39}], "formation_energy_with_fermi_level_at_valence_band_top_eV": {"+1": null, "0": 2.34, "-1": 5.53}, "formation_energy_with_fermi_level_in_mid_gap_eV": 2.24, "growth_for_these_energies": {"chemical_potentials_from_elements_at_0_K_eV": {"N": -1.03, "O": -3.25}, "in_equilibrium_with": ["the phases into which the crystal would decompose, in its place", "elemental C", "N₂ gas at 1000 K and 1 bar", "solid CH₄ from the Materials Project", "solid ZnP₂ from the Materials Project", "solid NaPO₃ from the Materials Project", "solid Zn₂P₂O₇ from the Materials Project", "solid Na₂ZnP₂O₇ from the Materials Project"]}, "unpaired_electrons": {"+1": null, "0": 1, "-1": 0}, "capture_of_a_carrier": {"charge_before": 0, "captures": "electron", "zero_phonon_line_eV": 3.39, "relaxation_energy_eV": 1.28, "mean_phonon_energy_meV": 101, "huang_rhys_factor": 12.6, "classical_barrier_to_nonradiative_capture_eV": 0.87, "emission_peak_if_radiative_eV": 2.11, "emission_width_at_300_K_eV": 0.86}}, "structure": {"cell": {"a": 5.235, "b": 16.1, "c": 9.866, "beta": 120.79}, "sites": [["Na", "4e", 0.2431, 0.1501, 0.3197], ["Zn", "4e", 0.4801, 0.6882, 0.3931], ["H", "4e", 0.0944, 0.5623, 0.5933], ["H", "4e", 0.2216, 0.6097, 0.7775], ["H", "4e", 0.2348, 0.5122, 0.9753], ["H", "4e", 0.2665, 0.1233, 0.675], ["H", "4e", 0.3825, 0.093, 0.869], ["C", "4e", 0.2525, 0.6078, 0.6759], ["C", "4e", 0.4265, 0.0842, 0.7727], ["P", "4e", 0.1563, 0.7082, 0.5811], ["P", "4e", 0.3345, 0.5231, 0.2192], ["O", "4e", 0.0152, 0.5382, 0.1723], ["O", "4e", 0.1478, 0.2355, 0.9459], ["O", "4e", 0.1476, 0.7005, 0.4231], ["O", "4e", 0.3802, 0.5425, 0.0753], ["O", "4e", 0.3987, 0.7309, 0.19], ["O", "4e", 0.4336, 0.0756, 0.1447]], "relaxed_in": "r²SCAN+rVV10", "starting_structure": "a measured one from the Crystallography Open Database"}, "ground_state": {"method": "r²SCAN+rVV10", "program": "our DFT code", "energy_above_hull_meV_per_atom": 30, "magnetic_order": "none"}, "notes_on_the_results": {"notes": ["Charges from +1 to −1 were calculated, in a supercell of 136 atoms whose images lie 9.9 Å apart. There, at one mean-value k-point, away from Γ, VASP relaxed eleven defect structures with PBEsol, and then, with r²SCAN+rVV10, the best at each charge that the defect held. A relaxation stops, often at its first step in the second functional, once it is predicted to gain under 4 meV more in the first or 8 meV in the second, and that gain is counted. One that runs out of steps may have up to 50 meV left. The size correction (after Kumagai and Oba) uses a static permittivity of 4.7 to 5.1 by axis. Of three sites it is on the one that is lowest at a charge of −1, by 0.14 and 0.15 eV in PBEsol. Its other charges were started only there, and on another site its levels may differ. Of the six sites that O has, only three were calculated.", "Aligned by the mean electrostatic potential, HSE06's valence-band top lies 0.71 eV below r²SCAN+rVV10's, and its conduction-band bottom 0.47 eV above r²SCAN+rVV10's, whose gap is 5.40 eV with the supercell's settings. Unless it is said below, a deep level stays put while those edges move, so its depth changes by that edge's shift.", "The formation energies and levels are from single points in our DFT code with r²SCAN+rVV10, at the same k-point, on the structures that VASP relaxed: the perfect cell's and the defect's at charges of +1, 0 and −1. The elements' energies are our DFT code's too, as the chemical potentials are. The structures, the spins, the orbitals that decide which states count and the relaxation that follows a capture are VASP's. So are r²SCAN's own gap and band edges above, and the energy by which the perfect crystal traps a carrier, which therefore compares only roughly with the energies here.", "At a charge of −1, it has 1 H at 1.02 Å, where O had 1 H at 1.01 Å. At a charge of 0, with one unpaired electron and 77% of the atoms' spin on one N, it has 1 H at 1.03 Å, where O had 1 H at 1.01 Å. At a charge of +1, it has 1 H at 1.06 Å, where O had 1 H at 1.01 Å, and lies 0.4 Å off the site, and one O atom has moved 0.7 Å towards the defect's site.", "By these energies the crystal can't form from H₂ and O₂ at 1000 K and 1 bar (−0.71 eV for H and −1.10 eV for O), so, of the growths that its competing phases allow, the one that needs the least of those gases is taken, whether or not it is the best. These energies put the crystal 30 meV per atom above its competing phases of other formulas, which is within the functional's error, so it is taken as level with them, which narrows the chemical potentials' range or fixes them.", "At a charge of 0 the defect can capture an electron from the conduction-band bottom, which frees 3.39 eV. The atoms then move, by 2.6 amu^½ Å in mass-weighted distance, and give 1.28 eV to phonons, so the emission peaks at 2.11 eV. Of that relaxation, 0.31 eV is the correction for the cell's size, mostly for the ions' polarisation beyond it. The motion and its forces are only those within the cell. By the forces that set off that motion, the phonons' mean energy is 101 meV, and so the Huang–Rhys factor is 13. That makes the band 0.85 eV wide at half its height in the cold, and 0.86 eV at 300 K. The two states' parabolas cross 0.87 eV up, which is the classical barrier to capture without light. Any error in HSE06's gap passes into these energies. Stiff modes rule the phonons' mean energy, so the Huang–Rhys factor is a lower bound. The electron is taken from its band's edge, though by this method it first traps itself in this crystal, by 0.53 eV, which would lower the zero-phonon line by as much. In our tests in GaN, this method's emission peaks were 0.15 to 0.9 eV too low.", "With the Fermi level less than 1.05 eV below the conduction-band bottom its energy is below zero, so it would form until it had pushed the Fermi level back.", "The level (+1/0) lies inside r²SCAN's own valence band, and would leave the gap if it moved with that edge to HSE06's. By this method, the last hole at a charge of +1 is bound hardly more deeply, if at all, than one that traps itself in the perfect crystal, which gains 1.23 eV with its self-interaction avoided. So it may belong or pass to the host, and that charge may not be stable. Only the nearest neighbours are listed, so longer bonds may be left out. HSE06 often makes so wide a gap too narrow, by a few tenths of an eV or, in the widest, by over 2 eV, so levels may lie further from one edge or both than is given, and one just inside the true gap may be missed. The edges' error also passes into the formation energies of charged states, and of those with a shallow or localised carrier.", "With two or more holes, this defect may have a lower structure than the search found, since the atoms around it can then bond or move in more ways than were tried. So the values that this is likeliest to change aren't given, and the others are for the structures that were found."]}, "run_times": {"this_property": ["Our DFT code, r²SCAN single point, 2 runs (68 atoms): 12 s (12 k-points) and 19 s (56 k-points) on 16 vCPUs (AMD EPYC).", "Our DFT code, r²SCAN single point with band energies, 4 runs (68 atoms): from 13 s (12 k-points, bands at 10 k-points) to 31 s (30 k-points, bands at 4 k-points) on 16 vCPUs, summing to 86 s.", "Our DFT code, HSE06 single point (68 atoms, 8 k-points): 3.2 min on 32 vCPUs (Intel Xeon).", "Our DFT code, r²SCAN DFPT Γ-point phonons, permittivity and Born charges with their ground state (68 atoms, 12 k-points, further k-points of its own for the field's response): 5.5 min on 16 vCPUs (Intel Xeon).", "pydefect, finite-size charge corrections, 12 runs: 2 to 4 s each on 4 vCPUs (AMD EPYC), summing to 35 s.", "Our DFT code, r²SCAN+rVV10 single point, 4 runs (136 atoms, 1 k-point): from 77 s (charged cell) to 2.9 min (spin-polarised) on 4 vCPUs (Intel Xeon), summing to 7.0 min.", "Our DFT code, r²SCAN+rVV10 single point with band energies (68 atoms, 30 k-points, bands at 4 k-points): 1.8 min on 4 vCPUs (Intel Xeon).", "Its runs, timed or not, include those on the perfect crystal, and any on an element, but not those behind its hull of competing phases."]}}